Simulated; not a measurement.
{"formula": "NpOs2", "space_group": "Fd-3m", "property": "surface energy and work function", "of": {"face": "(1 1 1)", "terminations": ["half a plane of Np, with Os at 0.54 Å beneath it as cut", "half a plane of Np, with 3 Os at 1.64 Å beneath it as cut"]}, "method": {"name": "r²SCAN on a slab", "program": "dft", "known_error": "In our r²SCAN tests on four faces of Fe and Ni, work functions were 0.25 to 1.0 eV too low, and Fe's mean surface energy matched measurement; other magnets' are untested."}, "notes": ["The slab was started in the crystal's magnetic order, and no other was tried at the face.", "Its f electrons can settle in other orbitals than the crystal's, which isn't checked directly. In our tests that moved a metal's surface energy by about 0.1 J/m², and made an oxide's far too high.", "The surface stress is rough: in our test on one face of a metal, it went from 0.8 to 1.9 N/m with the mesh and the thickness.", "The moments are sizes, for each element's outermost atoms, however deep those lie. Each is within a sphere whose radius is about 0.4 of its atom's shortest bond, so a change in that bond at the face changes the value by that alone.", "The cut leaves half of one plane on each side, and a face that ends in a whole plane can have very different values.", "The cut breaks 36.4 Np–Os (3.13 Å), 12.1 Os–Os (2.67 Å) and 8.1 Np–Np (3.27 Å) bonds per nm², for the two new faces together.", "The slab's two sides differ, so its energy and stress are their means, and any pair of numbers is in the order of the terminations.", "The slab is bare and stoichiometric. A learned potential (PET-OMat) chose its cut and starting positions, from which r²SCAN relaxed it, with its middle held. A reconstruction may have been missed, and no other thickness was tried.", "The values leave out spin–orbit coupling.", "The remaining notes are on the crystal's structure and ground state.", "A real form can lie above another if it is made at high pressure or temperature. DFT can also misrank two forms, as r²SCAN puts rutile above anatase, and hcp Co above bcc.", "A partly filled 5f shell has several states in r²SCAN, and a calculation can end in one that is up to 0.1 eV per atom above the lowest, with another gap and another ranking of the magnetic orders. In our tests, r²SCAN's volumes for metals with moments on uranium, plutonium or americium ran from 6% too small to 15% too large.", "The ground state's moments on neptunium are the spins alone, without the orbital moments that spin–orbit coupling brings. The real moments on neptunium, and their order, may be quite different, and in many such metals they vanish.", "DFT can miss strong correlation in the 5f bands of neptunium, so the real states at the Fermi level may be quite different.", "r²SCAN can give a metal moments that are too large, or that the real one lacks, and can choose the wrong order."], "caution": "Some of these results are doubtful; see the notes after them.", "values": {"mean_surface_energy_J_per_m2": 2.32, "work_function_eV": [3.59, 3.4], "mean_tensile_surface_stress_averaged_over_directions_N_per_m": 4.0, "outer_atoms_move_out_from_slab_middle_A": [{"Np": -0.1}, {"Np": -0.27}], "moment_within_spheres_of_topmost_atoms_μB": [{"Np": 3.38, "Os": 0.9}, {"Np": 3.69, "Os": 0.36}], "their_moment_within_spheres_in_the_crystal_μB": [{"Np": 3.43, "Os": 0.33}, {"Np": 3.43, "Os": 0.33}]}, "structure": {"origin_choice": 2, "cell": {"a": 7.554}, "sites": [["Np", "8a", 0.125, 0.125, 0.125], ["Os", "16d", 0.5, 0.5, 0.5]], "relaxed_in": "r²SCAN", "starting_structure": "a measured one from the Crystallography Open Database", "slab": {"atoms": 36, "thickness_A": 13.1, "surface_cell": {"a": 5.34, "b": 9.25, "gamma": 90.0}}}, "ground_state": {"method": "r²SCAN", "program": "dft", "energy_above_hull_meV_per_atom": 14, "magnetic_order": "ferromagnetic"}, "notes_on_the_results": {"notes": ["The final run leaves forces of up to 0.30 eV/Å, so the slab isn't fully relaxed.", "The final run lies 0.03 J/m² below the end of the relaxation, so it may be in another state of its spins or orbitals, in which the atoms weren't relaxed.", "Another cut of this face gives 2.52 J/m², as the mean of its two sides.", "Another cut of this face gives 2.15 J/m².", "The remaining notes are on the crystal's structure and ground state.", "The crystal lies 14 meV per atom above another structure of this formula, one built by analogy with a form of CeOs₂, in space group P6_3/mmc."]}, "run_times": {"this_property": ["The learned potential PET-OMat, screening and relaxations of candidate slabs, 3 runs (at most 96 atoms): from 42 s (1 face) to 5.8 min (7 faces) on 16 vCPUs (AMD EPYC), summing to 7.6 min.", "r²SCAN relaxation in a fixed cell, with its SCF unconverged, 3 runs (spin-polarised, cell with vacuum): from 26 min (30 atoms, 28 k-points) to 7.3 h (60 atoms, 16 k-points, 3 steps) on 16 vCPUs (AMD EPYC), summing to 9.2 h.", "r²SCAN relaxation in a fixed cell, unfinished (30 atoms, 28 k-points, spin-polarised, cell with vacuum): 5.0 h on 32 vCPUs (AMD EPYC).", "r²SCAN relaxation in a fixed cell, out of memory (60 atoms, 16 k-points, spin-polarised, cell with vacuum): 6 s on 32 vCPUs (AMD EPYC).", "r²SCAN relaxation in a fixed cell, 6 runs (spin-polarised, cell with vacuum): from 3.9 min (18 atoms, 49 k-points, 5 steps) to 2.6 h (36 atoms, 28 k-points, 13 steps) on 16 vCPUs (AMD EPYC), summing to 6.3 h.", "r²SCAN single point, 6 runs (spin-polarised): from 2.3 min (18 atoms, 121 k-points, cell with vacuum) to 98 min (36 atoms, 64 k-points, cell with vacuum) on 16 vCPUs (AMD EPYC), summing to 2.4 h.", "r²SCAN single point, 2 runs (6 atoms, spin-polarised): 4.5 min (1,815 k-points) and 6.2 min (2,178 k-points) on 4 vCPUs (AMD EPYC).", "r²SCAN single point, 2 runs (spin-polarised, cell with vacuum): 19 min (18 atoms, 121 k-points) and 74 min (36 atoms, 66 k-points) on 32 vCPUs.", "r²SCAN single point, with its SCF unconverged (36 atoms, 66 k-points, spin-polarised, cell with vacuum): 76 min on 16 vCPUs (AMD EPYC).", "Together these used 519 vCPU-hours.", "These runs were for 8 cuts of its faces together."]}}